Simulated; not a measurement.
{"material": "amorphous As₃₃Ge₃₂Se₃₅", "family": "selector and phase-change alloys", "design": {"base": "As", "second": "Se", "second_percent": 35, "third": "Ge", "third_percent": 32, "fourth": null, "fourth_percent": 0}, "nominal_atomic_percent": {"As": 33.0, "Ge": 32.0, "Se": 35.0}, "method": "A learned potential (a NEP) cooled 6 melts of about 100 atoms (starting temperature 1200 K) at 0.7 K/ps, under 0.3 GPa, and another, PET-MAD, annealed them. r²SCAN+rVV10 then relaxed each glass's atoms and volume at 0 K. The melts were cooled under a load, which was chosen to bring six trial glasses near their measured densities. So fast a quench leaves more disorder than a real glass has, and the composition may really crystallise or unmix. VASP then calculated the cells in r²SCAN+rVV10 at one k-point, without spin. A cell counts as relaxed if no force is over 0.15 eV/Å. A learned potential proposes how the ions follow a strain or a field, and directions in which it slides are pinned. That can leave one cell's modulus a fifth too high. The moduli are Voigt's averages, an upper bound. Neighbours are counted within 0.4 Å of the sum of their covalent radii but not across four-membered rings, and their means are over the atoms. The mean bond length averages each kind of bond's median. The formation energy is from the elements' crystals and molecules, whose runs had their own cutoff and k-meshes, with no correction. The electrons' responses are plain r²SCAN's. The spectrum is of independent electrons on a finer mesh, with the empty bands raised by HSE06's shift. Tauc's line is fitted where α is 100,000 to 400,000 per cm. The index is at 1550 nm, from that spectrum alone. The index leaves out the defects' absorption, below the Tauc gap or under 0.25 eV in r²SCAN. A nearly gapless cell's index can be a fifth from the others'.", "check_against_measurements": {"summary": "Against measurements on chalcogenide films and glasses, this method's mean error, and its root-mean-square error in a change, were: density 3% low and 4% (32 cases, and 1 with no value); Young's modulus 14% low and 20% (32 cases); index 7% high and 11% (18 cases); dielectric constant κ 4% high and 24% (8 cases, and 2 with no value); Tauc gap 22% low and 29% (27 cases). Over amorphous materials of all sorts, they were 1% high and 2% for 50 bond lengths, and 1% high and 13% for 53 coordination numbers. Between like materials the Tauc gap did no better than predicting no change. There were too few cases to judge dielectric constant κ. No formation energy or thermal conductivity was compared.", "properties": {"density": {"bar": "met", "least_change_taken_as_resolved": "10%"}, "Young's modulus": {"bar": "missed, with an error in a change of 20%, against a bar of 13% and 44% for predicting no change", "least_change_taken_as_resolved": "22%"}, "refractive index": {"bar": "missed, with an error in a change of 11%, against a bar of 3.5% and 22% for predicting no change", "least_change_taken_as_resolved": "13%"}, "mean bond length": {"bar": "missed, with an error in a change of 2.7% among films, against a bar of 2% and 22% for predicting no change", "least_change_taken_as_resolved": "4%"}, "mean coordination number": {"bar": "missed, with an error in a change of 13% (15% among films), against a bar of 10% and 69% for predicting no change", "least_change_taken_as_resolved": "17%"}}, "failed": {"Tauc gap, between like materials": "an error in a change of 29%, against a bar of 9% and 24% for predicting no change"}}, "remarks": ["Tauc's line is fitted to the cells' mean r²SCAN spectrum of independent electrons, raised by that much, where α is 100,000 to 400,000 cm⁻¹."], "density_g_per_cm3": {"mean": 4.713, "standard_error": 0.029, "cells": 6}, "youngs_modulus_gpa": {"mean": 28.923, "standard_error": 1.437, "cells": 6}, "refractive_index": {"mean": 3.51, "standard_error": 0.014, "cells": 4}, "static_dielectric_constant": {"mean": 15.943, "standard_error": 0.964, "cells": 4}, "tauc_gap_ev": {"mean": 0.935, "standard_error": 0.044, "cells": 4}, "mean_coordination": {"mean": 2.957, "standard_error": 0.01, "cells": 6}, "mean_bond_length_angstrom": {"mean": 2.456, "standard_error": 0.002, "cells": 6}, "formation_energy_ev_per_atom": {"mean": -0.039, "standard_error": 0.002, "cells": 6}, "reuss_lower_bound_on_youngs_modulus_gpa": 25.883, "neighbours": {"As": {"As": {"number": 1.657, "median_distance_angstrom": 2.49}, "Ge": {"number": 1.141, "median_distance_angstrom": 2.487}, "Se": {"number": 0.258, "median_distance_angstrom": 2.42}}, "Ge": {"As": {"number": 1.177, "median_distance_angstrom": 2.487}, "Ge": {"number": 0.396, "median_distance_angstrom": 2.541}, "Se": {"number": 2.125, "median_distance_angstrom": 2.421}}, "Se": {"As": {"number": 0.243, "median_distance_angstrom": 2.42}, "Ge": {"number": 1.943, "median_distance_angstrom": 2.421}}}, "spectrum": {"note": "Near and below the gap it includes the defect states that so fast a quench leaves.", "photon_energy_ev": [0.4, 0.9, 1.4, 1.9, 2.4, 2.9, 3.4, 3.9], "epsilon_2": [0.0, 0.981, 3.429, 5.327, 7.56, 9.357, 10.889, 11.879]}, "notes_on_the_results": {"remarks": ["HSE06's highest filled and lowest empty levels at Γ, which may be a defect's, lie 0.76, 1.00, 0.74, 0.93 eV apart in the cells. It puts the six levels on each side of the gap 0.37 eV further apart, on average, than r²SCAN does.", "The cells' own indices are 3.548, 3.479, 3.508, 3.503, and those cells' mean density is 4.674 g/cm³."]}, "run_times": ["melt and quench on a learned NEP in LAMMPS, and an anneal on PET-MAD-S 1.6, 6 runs (97 to 103 atoms): 803 to 1,017 s each on 4 vCPUs (AMD EPYC, Intel Xeon).", "r²SCAN+rVV10 relaxation in VASP, 6 runs (97 to 103 atoms): 414 to 1,389 s each on 16 vCPUs (AMD EPYC, Intel Xeon).", "r²SCAN response to a field in VASP, 4 runs (97 to 103 atoms): 1,631 to 2,860 s each on 16 vCPUs (AMD EPYC, Intel Xeon).", "r²SCAN+rVV10 force constants in VASP, 4 runs (97 to 103 atoms): 523 to 864 s each on 16 vCPUs (AMD EPYC, Intel Xeon).", "r²SCAN+rVV10 elastic constants in VASP, 6 runs (97 to 103 atoms): 691 to 1,587 s each on 16 vCPUs (AMD EPYC, Intel Xeon).", "HSE06 levels in VASP, 4 runs (97 to 103 atoms): 171 to 240 s each on 16 vCPUs (AMD EPYC, Intel Xeon).", "r²SCAN optical spectrum in VASP, 4 runs (97 to 103 atoms): 338 to 764 s each on 16 vCPUs (AMD EPYC, Intel Xeon)."]}